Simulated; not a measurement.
{"material": "Au(111) on Ni₂Si(101) (Co₂Si structure)", "family": "metal films on silicides and a germanide", "design": {"metal": "Au(111)", "substrate": "Ni2Si(101)"}, "interface": "Au(111) on Ni₂Si(101) (Co₂Si structure)", "metal_structure": "fcc", "model": "A clean film on a clean face, at 0 K. It is strained to a common cell with at least six of its atoms to a layer, and never to a smaller one or a multiple of that, even where the two lattices match, so it usually meets the face at many different sites. The work of adhesion is the work to part them, or twice the metal's surface energy if that is less. The contact angle follows from it by the Young–Dupré equation.", "method": "r²SCAN+rVV10 with PAW at 450 eV, in the DFT code. The learned potential PET-MAD searched for the face's reconstruction and the film's placing, and DFT relaxed the lowest that it found, with the ceramic's lower half held and the film's outer layers rigid. There is no dipole correction. Each material's crystal and surface energy, and an insulator's band edges, were calculated once beforehand, and aren't among this design's timed runs.", "check_against_measurements": {"summary": "No measurement of wetting was found for these crystals, so the values are unchecked. On insulating oxides and halides, the same method's changes were 0.73 J/m² off, against 0.84 for predicting none.", "properties": {}}, "work_of_adhesion_J_per_m2": 2.45, "work_to_part_J_per_m2": 2.76, "work_to_part_before_sides_relax_J_per_m2": 3.02, "work_to_part_by_PET_MAD_J_per_m2": 2.09, "given_back_as_sides_relax_J_per_m2": {"film": 0.17, "ceramic": 0.09}, "contact_angle_degrees": 0, "metal_surface_energy_J_per_m2": 1.22, "ceramic_surface_energy_mean_of_both_faces_J_per_m2": 2.36, "first_layer_above_highest_ceramic_atom_angstrom": 1.81, "first_layer_to_nearest_ceramic_atom": {"Au–Si": {"least_angstrom": 2.34, "mean_angstrom": 2.81, "film_atoms": 17, "film_atoms_near_the_least": 9, "near_means_within_angstrom": 0.35}, "Au–Ni": {"least_angstrom": 2.53, "mean_angstrom": 2.65, "film_atoms": 17, "film_atoms_near_the_least": 15, "near_means_within_angstrom": 0.35}}, "in_the_top_angstrom_of_a_cell_of_the_bare_face": "2 Si and 3 Ni", "area_angstrom2": 126.3, "film_principal_strains": [0.0623, -0.0396], "angle_as_laid_between_film_shortest_in_plane_bond_and_face_shortest_repeat_degrees": 21.1, "k_mesh": [4, 2, 1], "crystals": ["Ni₂Si is indexed in Pnma, with a = 4.908 Å, b = 3.693 Å, c = 6.997 Å, as DFT relaxed it. It started from the Crystallography Open Database's entry 2310985, which PET-MAD relaxed first."], "structure_relaxed_by_PET_MAD": {"cell_angstrom": [[0.0, 7.386, 0.0], [-17.093, 0.0, 0.0], [0.0, 0.0, 31.152]], "elements": ["Si", "Si", "Si", "Si", "Ni", "Ni", "Ni", "Ni", "Ni", "Ni", "Ni", "Ni", "Ni", "Ni", "Ni", "Ni", "Si", "Si", "Si", "Si", "Ni", "Ni", "Ni", "Ni", "Ni", "Ni", "Ni", "Ni", "Si", "Si", "Si", "Si", "Ni", "Ni", "Ni", "Ni", "Ni", "Ni", "Ni", "Ni", "Ni", "Ni", "Ni", "Ni", "Si", "Si", "Si", "Si", "Si", "Si", "Si", "Si", "Ni", "Ni", "Ni", "Ni", "Ni", "Ni", "Ni", "Ni", "Ni", "Ni", "Ni", "Ni", "Si", "Si", "Si", "Si", "Ni", "Ni", "Ni", "Ni", "Ni", "Ni", "Ni", "Ni", "Si", "Si", "Si", "Si", "Ni", "Ni", "Ni", "Ni", "Ni", "Ni", "Ni", "Ni", "Ni", "Ni", "Ni", "Ni", "Si", "Si", "Si", "Si", "Si", "Si", "Si", "Si", "Ni", "Ni", "Ni", "Ni", "Ni", "Ni", "Ni", "Ni", "Ni", "Ni", "Ni", "Ni", "Si", "Si", "Si", "Si", "Ni", "Ni", "Ni", "Ni", "Ni", "Ni", "Ni", "Ni", "Si", "Si", "Si", "Si", "Ni", "Ni", "Ni", "Ni", "Ni", "Ni", "Ni", "Ni", "Ni", "Ni", "Ni", "Ni", "Si", "Si", "Si", "Si", "Au", "Au", "Au", "Au", "Au", "Au", "Au", "Au", "Au", "Au", "Au", "Au", "Au", "Au", "Au", "Au", "Au", "Au", "Au", "Au", "Au", "Au", "Au", "Au", "Au", "Au", "Au", "Au", "Au", "Au", "Au", "Au", "Au", "Au", "Au", "Au", "Au", "Au", "Au", "Au", "Au", "Au", "Au", "Au", "Au", "Au", "Au", "Au", "Au", "Au", "Au", "Au", "Au", "Au", "Au", "Au", "Au", "Au", "Au", "Au", "Au", "Au", "Au", "Au", "Au", "Au", "Au", "Au"], "positions_angstrom": [[-4.565, 0.921, 5.5], [-13.112, 0.921, 5.5], [-4.565, 4.615, 5.5], [-13.112, 4.615, 5.5], [-2.954, 2.768, 5.728], [-11.5, 2.768, 5.728], [-2.954, 6.461, 5.728], [-11.5, 6.461, 5.728], [-6.806, 0.922, 6.047], [-15.352, 0.922, 6.047], [-6.806, 4.615, 6.047], [-15.352, 4.615, 6.047], [-0.358, 2.768, 5.968], [-8.905, 2.768, 5.968], [-0.358, 6.461, 5.968], [-8.905, 6.461, 5.968], [-1.615, 0.921, 5.98], [-10.161, 0.921, 5.98], [-1.615, 4.614, 5.98], [-10.161, 4.614, 5.98], [-5.164, 2.768, 6.659], [-13.711, 2.768, 6.659], [-5.164, 6.461, 6.659], [-13.711, 6.461, 6.659], [-3.466, 0.922, 7.516], [-12.012, 0.922, 7.516], [-3.466, 4.615, 7.516], [-12.012, 4.615, 7.516], [-7.253, 2.769, 7.457], [-15.799, 2.769, 7.457], [-7.253, 6.462, 7.457], [-15.799, 6.462, 7.457], [-8.615, 0.922, 7.761], [-0.068, 0.922, 7.761], [-8.615, 4.616, 7.761], [-0.068, 4.616, 7.761], [-1.872, 2.77, 7.993], [-10.418, 2.77, 7.993], [-1.872, 6.463, 7.993], [-10.418, 6.463, 7.993], [-5.942, 0.923, 8.396], [-14.488, 0.923, 8.396], [-5.942, 4.616, 8.396], [-14.488, 4.616, 8.396], [-4.159, 2.769, 8.668], [-12.705, 2.769, 8.668], [-4.159, 6.462, 8.668], [-12.705, 6.462, 8.668], [-1.65, 0.923, 9.381], [-10.197, 0.923, 9.381], [-1.65, 4.616, 9.381], [-10.197, 4.616, 9.381], [-8.43, 2.77, 9.55], [-16.977, 2.77, 9.55], [-8.43, 6.463, 9.55], [-16.977, 6.463, 9.55], [-3.958, 0.923, 10.061], [-12.505, 0.923, 10.061], [-3.958, 4.616, 10.061], [-12.505, 4.616, 10.061], [-5.89, 2.77, 10.109], [-14.437, 2.77, 10.109], [-5.89, 6.463, 10.109], [-14.437, 6.463, 10.109], [-7.248, 0.923, 10.306], [-15.794, 0.923, 10.306], [-7.248, 4.616, 10.306], [-15.794, 4.616, 10.306], [-2.325, 2.77, 10.574], [-10.872, 2.77, 10.574], [-2.325, 6.463, 10.574], [-10.872, 6.463, 10.574], [-0.691, 0.94, 11.46], [-9.254, 0.912, 11.466], [-0.694, 4.632, 11.46], [-9.259, 4.602, 11.468], [-4.288, 2.78, 11.779], [-12.844, 2.767, 11.792], [-4.292, 6.469, 11.78], [-12.847, 6.459, 11.786], [-5.65, 0.928, 11.971], [-14.206, 0.927, 11.984], [-5.659, 4.622, 11.955], [-14.212, 4.616, 11.969], [-7.597, 2.764, 11.966], [-16.124, 2.79, 11.975], [-7.599, 6.447, 11.965], [-16.128, 6.478, 11.975], [-3.049, 0.928, 12.384], [-11.624, 0.911, 12.428], [-3.063, 4.631, 12.404], [-11.64, 4.61, 12.444], [-1.322, 2.796, 12.686], [-9.903, 2.749, 12.696], [-1.318, 6.482, 12.684], [-9.898, 6.447, 12.694], [-7.521, 0.906, 13.32], [-16.073, 0.941, 13.342], [-7.5, 4.604, 13.353], [-16.057, 4.646, 13.356], [-5.706, 2.794, 13.674], [-14.248, 2.791, 13.718], [-5.719, 6.451, 13.675], [-14.26, 6.455, 13.701], [-1.258, 0.951, 14.096], [-9.799, 0.903, 14.119], [-1.262, 4.646, 14.116], [-9.794, 4.584, 14.093], [-3.083, 2.801, 14.149], [-11.643, 2.745, 14.214], [-3.054, 6.484, 14.169], [-11.621, 6.443, 14.217], [-4.404, 0.943, 14.36], [-12.971, 0.91, 14.469], [-4.384, 4.648, 14.458], [-12.94, 4.604, 14.549], [-8.127, 2.736, 14.555], [-16.71, 2.805, 14.546], [-8.148, 6.448, 14.554], [-16.709, 6.496, 14.599], [-6.441, 0.925, 15.319], [-15.034, 0.971, 15.358], [-6.446, 4.586, 15.377], [-15.033, 4.644, 15.387], [-1.582, 2.85, 15.923], [-10.029, 2.698, 15.907], [-1.538, 6.54, 15.968], [-10.07, 6.417, 15.933], [-2.893, 0.994, 16.05], [-11.42, 0.883, 16.108], [-2.854, 4.721, 16.154], [-11.307, 4.549, 16.153], [-4.751, 2.827, 15.997], [-13.34, 2.778, 16.105], [-4.747, 6.506, 15.972], [-13.349, 6.453, 16.039], [-0.241, 1.038, 16.361], [-8.703, 0.827, 16.381], [-0.171, 4.642, 16.353], [-8.686, 4.57, 16.292], [-7.04, 2.687, 16.572], [-15.664, 2.811, 16.594], [-6.955, 6.446, 16.505], [-15.595, 6.563, 16.594], [-7.603, 6.824, 18.733], [-6.3, 11.685, 18.263], [-5.293, 8.453, 17.893], [-10.446, 7.295, 18.385], [-9.627, 12.052, 18.653], [-8.333, 9.558, 18.619], [-13.269, 7.679, 18.321], [-12.617, 5.055, 18.342], [-11.43, 9.938, 18.16], [-16.311, 7.81, 18.68], [-15.542, 5.176, 18.589], [-14.345, 10.124, 18.628], [-19.398, 8.176, 18.547], [-18.467, 5.551, 18.507], [-17.525, 10.307, 18.431], [-21.226, 5.997, 18.43], [-20.603, 10.672, 18.307], [-6.968, 8.384, 20.949], [-5.996, 5.708, 20.839], [-5.015, 10.475, 20.755], [-10.051, 8.826, 20.83], [-9.119, 6.205, 20.986], [-8.009, 11.009, 20.939], [-13.004, 9.169, 20.887], [-12.035, 6.598, 20.825], [-11.138, 11.361, 20.887], [-16.097, 9.565, 20.927], [-14.986, 6.986, 20.943], [-14.05, 11.783, 20.932], [-19.149, 9.985, 20.856], [-18.115, 7.366, 20.942], [-17.125, 4.753, 20.931], [-21.166, 7.856, 20.791], [-20.115, 5.216, 20.916], [-6.66, 9.95, 23.284], [-5.655, 7.343, 23.284], [-4.649, 4.736, 23.284], [-9.677, 10.384, 23.284], [-8.671, 7.778, 23.284], [-7.666, 5.17, 23.284], [-12.693, 10.819, 23.284], [-11.688, 8.212, 23.284], [-10.682, 5.605, 23.284], [-15.71, 11.254, 23.284], [-14.704, 8.646, 23.284], [-13.699, 6.04, 23.284], [-18.726, 11.688, 23.284], [-17.721, 9.081, 23.284], [-16.715, 6.474, 23.284], [-20.737, 9.516, 23.284], [-19.732, 6.908, 23.284], [-7.331, 6.764, 25.652], [-6.325, 11.543, 25.652], [-5.32, 8.936, 25.652], [-10.347, 7.198, 25.652], [-9.342, 11.978, 25.652], [-8.336, 9.371, 25.652], [-13.364, 7.633, 25.652], [-12.358, 5.026, 25.652], [-11.352, 9.805, 25.652], [-16.38, 8.067, 25.652], [-15.374, 5.46, 25.652], [-14.369, 10.24, 25.652], [-19.396, 8.502, 25.652], [-18.391, 5.895, 25.652], [-17.385, 10.674, 25.652], [-21.407, 6.329, 25.652], [-20.402, 11.109, 25.652]]}, "structure_relaxed_by_DFT": {"cell_angstrom": [[0.0, 7.386, 0.0], [-17.093, 0.0, 0.0], [0.0, 0.0, 31.152]], "elements": ["Si", "Si", "Si", "Si", "Ni", "Ni", "Ni", "Ni", "Ni", "Ni", "Ni", "Ni", "Ni", "Ni", "Ni", "Ni", "Si", "Si", "Si", "Si", "Ni", "Ni", "Ni", "Ni", "Ni", "Ni", "Ni", "Ni", "Si", "Si", "Si", "Si", "Ni", "Ni", "Ni", "Ni", "Ni", "Ni", "Ni", "Ni", "Ni", "Ni", "Ni", "Ni", "Si", "Si", "Si", "Si", "Si", "Si", "Si", "Si", "Ni", "Ni", "Ni", "Ni", "Ni", "Ni", "Ni", "Ni", "Ni", "Ni", "Ni", "Ni", "Si", "Si", "Si", "Si", "Ni", "Ni", "Ni", "Ni", "Ni", "Ni", "Ni", "Ni", "Si", "Si", "Si", "Si", "Ni", "Ni", "Ni", "Ni", "Ni", "Ni", "Ni", "Ni", "Ni", "Ni", "Ni", "Ni", "Si", "Si", "Si", "Si", "Si", "Si", "Si", "Si", "Ni", "Ni", "Ni", "Ni", "Ni", "Ni", "Ni", "Ni", "Ni", "Ni", "Ni", "Ni", "Si", "Si", "Si", "Si", "Ni", "Ni", "Ni", "Ni", "Ni", "Ni", "Ni", "Ni", "Si", "Si", "Si", "Si", "Ni", "Ni", "Ni", "Ni", "Ni", "Ni", "Ni", "Ni", "Ni", "Ni", "Ni", "Ni", "Si", "Si", "Si", "Si", "Au", "Au", "Au", "Au", "Au", "Au", "Au", "Au", "Au", "Au", "Au", "Au", "Au", "Au", "Au", "Au", "Au", "Au", "Au", "Au", "Au", "Au", "Au", "Au", "Au", "Au", "Au", "Au", "Au", "Au", "Au", "Au", "Au", "Au", "Au", "Au", "Au", "Au", "Au", "Au", "Au", "Au", "Au", "Au", "Au", "Au", "Au", "Au", "Au", "Au", "Au", "Au", "Au", "Au", "Au", "Au", "Au", "Au", "Au", "Au", "Au", "Au", "Au", "Au", "Au", "Au", "Au", "Au"], "positions_angstrom": [[-4.565, 0.921, 5.5], [-13.112, 0.921, 5.5], [-4.565, 4.615, 5.5], [-13.112, 4.615, 5.5], [-2.954, 2.768, 5.728], [-11.5, 2.768, 5.728], [-2.954, 6.461, 5.728], [-11.5, 6.461, 5.728], [-6.806, 0.922, 6.047], [-15.352, 0.922, 6.047], [-6.806, 4.615, 6.047], [-15.352, 4.615, 6.047], [-0.358, 2.768, 5.968], [-8.905, 2.768, 5.968], [-0.358, 6.461, 5.968], [-8.905, 6.461, 5.968], [-1.615, 0.921, 5.98], [-10.161, 0.921, 5.98], [-1.615, 4.614, 5.98], [-10.161, 4.614, 5.98], [-5.164, 2.768, 6.659], [-13.711, 2.768, 6.659], [-5.164, 6.461, 6.659], [-13.711, 6.461, 6.659], [-3.466, 0.922, 7.516], [-12.012, 0.922, 7.516], [-3.466, 4.615, 7.516], [-12.012, 4.615, 7.516], [-7.253, 2.769, 7.457], [-15.799, 2.769, 7.457], [-7.253, 6.462, 7.457], [-15.799, 6.462, 7.457], [-8.615, 0.922, 7.761], [-0.068, 0.922, 7.761], [-8.615, 4.616, 7.761], [-0.068, 4.616, 7.761], [-1.872, 2.77, 7.993], [-10.418, 2.77, 7.993], [-1.872, 6.463, 7.993], [-10.418, 6.463, 7.993], [-5.942, 0.923, 8.396], [-14.488, 0.923, 8.396], [-5.942, 4.616, 8.396], [-14.488, 4.616, 8.396], [-4.159, 2.769, 8.668], [-12.705, 2.769, 8.668], [-4.159, 6.462, 8.668], [-12.705, 6.462, 8.668], [-1.65, 0.923, 9.381], [-10.197, 0.923, 9.381], [-1.65, 4.616, 9.381], [-10.197, 4.616, 9.381], [-8.43, 2.77, 9.55], [-16.977, 2.77, 9.55], [-8.43, 6.463, 9.55], [-16.977, 6.463, 9.55], [-3.958, 0.923, 10.061], [-12.505, 0.923, 10.061], [-3.958, 4.616, 10.061], [-12.505, 4.616, 10.061], [-5.89, 2.77, 10.109], [-14.437, 2.77, 10.109], [-5.89, 6.463, 10.109], [-14.437, 6.463, 10.109], [-7.248, 0.923, 10.306], [-15.794, 0.923, 10.306], [-7.248, 4.616, 10.306], [-15.794, 4.616, 10.306], [-2.325, 2.77, 10.574], [-10.872, 2.77, 10.574], [-2.325, 6.463, 10.574], [-10.872, 6.463, 10.574], [-0.702, 0.937, 11.456], [-9.256, 0.912, 11.465], [-0.705, 4.628, 11.454], [-9.262, 4.601, 11.46], [-4.295, 2.778, 11.729], [-12.846, 2.766, 11.741], [-4.297, 6.466, 11.729], [-12.847, 6.455, 11.742], [-5.652, 0.922, 11.952], [-14.205, 0.925, 11.962], [-5.662, 4.619, 11.931], [-14.213, 4.614, 11.942], [-7.612, 2.764, 11.986], [-16.144, 2.79, 11.986], [-7.612, 6.44, 11.985], [-16.151, 6.472, 11.988], [-3.091, 0.93, 12.428], [-11.651, 0.911, 12.459], [-3.101, 4.631, 12.444], [-11.664, 4.604, 12.476], [-1.35, 2.793, 12.661], [-9.926, 2.752, 12.67], [-1.352, 6.476, 12.656], [-9.915, 6.442, 12.667], [-7.463, 0.904, 13.328], [-16.014, 0.935, 13.342], [-7.419, 4.596, 13.375], [-15.987, 4.644, 13.371], [-5.64, 2.789, 13.646], [-14.185, 2.796, 13.681], [-5.648, 6.439, 13.653], [-14.202, 6.446, 13.667], [-1.2, 0.947, 14.059], [-9.732, 0.903, 14.08], [-1.203, 4.644, 14.086], [-9.721, 4.584, 14.065], [-3.054, 2.794, 14.165], [-11.611, 2.747, 14.216], [-3.023, 6.479, 14.188], [-11.592, 6.44, 14.208], [-4.374, 0.935, 14.441], [-12.948, 0.911, 14.486], [-4.349, 4.635, 14.525], [-12.911, 4.602, 14.577], [-8.078, 2.736, 14.554], [-16.667, 2.797, 14.512], [-8.1, 6.441, 14.544], [-16.671, 6.491, 14.573], [-6.428, 0.91, 15.318], [-15.007, 0.974, 15.349], [-6.419, 4.56, 15.398], [-15.004, 4.642, 15.394], [-1.52, 2.83, 15.85], [-10.002, 2.701, 15.852], [-1.503, 6.513, 15.92], [-10.028, 6.412, 15.867], [-2.822, 0.981, 16.062], [-11.378, 0.869, 16.078], [-2.804, 4.681, 16.18], [-11.272, 4.552, 16.143], [-4.745, 2.788, 16.001], [-13.344, 2.766, 16.097], [-4.728, 6.487, 15.982], [-13.334, 6.454, 16.014], [-0.207, 1.004, 16.326], [-8.691, 0.831, 16.368], [-0.141, 4.634, 16.33], [-8.662, 4.572, 16.304], [-7.013, 2.656, 16.59], [-15.643, 2.798, 16.564], [-6.923, 6.432, 16.491], [-15.552, 6.568, 16.562], [-7.617, 6.797, 18.699], [-6.322, 11.664, 18.277], [-5.276, 8.413, 17.875], [-10.429, 7.294, 18.328], [-9.658, 12.052, 18.627], [-8.374, 9.545, 18.585], [-13.249, 7.648, 18.285], [-12.632, 5.027, 18.287], [-11.42, 9.925, 18.083], [-16.351, 7.74, 18.636], [-15.534, 5.13, 18.524], [-14.334, 10.07, 18.588], [-19.392, 8.125, 18.528], [-18.513, 5.487, 18.441], [-17.528, 10.262, 18.349], [-21.259, 5.962, 18.437], [-20.62, 10.631, 18.298], [-6.982, 8.4, 20.852], [-5.996, 5.724, 20.781], [-5.03, 10.486, 20.706], [-10.064, 8.814, 20.746], [-9.148, 6.206, 20.911], [-8.006, 11.031, 20.843], [-12.994, 9.145, 20.816], [-12.036, 6.567, 20.718], [-11.164, 11.332, 20.807], [-16.098, 9.561, 20.82], [-14.962, 6.975, 20.848], [-14.066, 11.757, 20.85], [-19.154, 9.985, 20.774], [-18.099, 7.367, 20.868], [-17.131, 4.746, 20.817], [-21.18, 7.864, 20.724], [-20.094, 5.223, 20.846], [-6.645, 9.969, 23.137], [-5.64, 7.362, 23.137], [-4.634, 4.755, 23.137], [-9.662, 10.403, 23.137], [-8.656, 7.796, 23.137], [-7.651, 5.189, 23.137], [-12.678, 10.838, 23.137], [-11.673, 8.231, 23.137], [-10.667, 5.624, 23.137], [-15.695, 11.272, 23.137], [-14.689, 8.665, 23.137], [-13.684, 6.058, 23.137], [-18.711, 11.707, 23.137], [-17.706, 9.1, 23.137], [-16.7, 6.493, 23.137], [-20.722, 9.534, 23.137], [-19.717, 6.927, 23.137], [-7.316, 6.782, 25.505], [-6.31, 11.562, 25.505], [-5.305, 8.955, 25.505], [-10.332, 7.217, 25.505], [-9.327, 11.996, 25.505], [-8.321, 9.389, 25.505], [-13.349, 7.651, 25.505], [-12.343, 5.044, 25.505], [-11.338, 9.824, 25.505], [-16.365, 8.086, 25.505], [-15.36, 5.479, 25.505], [-14.354, 10.258, 25.505], [-19.382, 8.52, 25.505], [-18.376, 5.913, 25.505], [-17.37, 10.693, 25.505], [-21.392, 6.348, 25.505], [-20.387, 11.127, 25.505]]}, "work_of_adhesion_is_capped": "The calculated work to part is larger than the metal's own work of cohesion, so the work of adhesion is the latter. The work to part is the interface's, and a margin of under about 0.1 J/m² doesn't settle which would break first.", "run_times": ["search of a film's placings with PET-MAD (212 atoms): 177 s on 16 vCPUs (AMD EPYC).", "r²SCAN+rVV10 relaxation of a slab (212 atoms): 417 s on 60 vCPUs (AMD EPYC).", "r²SCAN+rVV10 relaxation of a slab, 4 runs (68 to 144 atoms): 94 to 1,401 s each on 16 vCPUs (AMD EPYC, Intel Xeon)."]}